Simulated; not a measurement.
{"reaction": "WOF4(NH3) → WOF4 + NH3", "what": "Loss of NH3 from amminetetrafluorooxotungsten as a neutral molecule, in the gas", "ligands": {"NH3": "ammine"}, "about": "Each species is calculated as one uncharged molecule in vacuum, in its lowest form found, whatever its form in a real solid, liquid or vapour. Molecules are chosen to fill series, and some have never been made.", "series": ["Loss of L from WOF4L as a neutral molecule, in the gas"], "method": {"program": "The DFT code, in Gaussian basis sets, with all electrons and scalar relativity (X2C).", "structures": "Shapes, conformers and spins were searched with the learned potential OrbMol-v2. The lowest few of each spin were then relaxed in PBE0-D3(BJ), which also gave the harmonic vibrations. That used x2c-TZVPPall on C and H, and the energies' basis on other atoms.", "energies": "Single points on those structures, each with a search for lower electronic states, in x2c-TZVPPall (quadruple zeta from K on) with added diffuse functions, and with no counterpoise correction. Open shells are unrestricted, and so is a singlet where that lowers it. Each species has the spin that is lowest in ωB97M-V, which is the main method. ωB97M(2) is a double hybrid.", "CCSD(T)": "On restricted Hartree–Fock orbitals, in x2c-TZVPPall, plus MP2's change on going to x2c-QZVPPall with added diffuse functions. Hf to Hg instead have cc-pwCVTZ-PP and cc-pwCVQZ-PP, with core potentials. The valence is correlated, with any shells just under it, and the rest is frozen. It isn't extrapolated to a complete basis.", "thermal_terms": "An ideal gas at 1 bar, of rigid rotors with PBE0-D3(BJ)'s unscaled harmonic vibrations. The entropy of modes under about 100 cm⁻¹ is damped by Grimme's formula. Only one conformer counts, so entropies and free energies of floppy molecules are rough. All the methods share these terms, and the spin–orbit shift.", "charges_and_bond_orders": "Intrinsic charges and spin populations come from the DFT code's own form of intrinsic atomic orbitals, and bond orders are Wiberg–Mayer indices in similar orbitals.", "spin_orbit_coupling": "Its shift is that of self-consistent two-component PBE0, in a triple-zeta basis with spin–orbit core potentials on heavy atoms. A light degenerate radical has its first-order lowering instead, and a free F, Cl or Br atom has its hydride's shift plus that lowering (an atom's from the DFT code's built-in PBE atom)."}, "check_against_measurements": "On 25 measured binding enthalpies of neutral ligands (mostly CO on transition metals, and amines and ethers on group 13), ωB97M-V is off by a mean of 13 kJ/mol (12%), and misses the marks that were set beforehand. Its changes between like molecules are 52% off, and 23 of the 27 clear ones have the right sign. The other methods' mean errors are PBE0-D3(BJ) 14% (a miss), r²SCAN-D4 17% (a miss), ωB97M(2) 27% (a miss), CCSD(T) 9.9% on 18. CCSD(T)'s leaves out 2 cases with a free Cu atom or opposed spins, withheld by a rule made after this check showed that such values can be far off.", "check_of_the_search": "Of 139 random reactions that were searched again, with 2.5 times the effort and other random starts, 0 of 263 species and 2 of 32 saddles came out over 4 kJ/mol lower. The largest fall in a barrier was 41 kJ/mol (13%). The reaction enthalpies moved by a mean of 0.1 kJ/mol (0.04%). That leaves out 1 whose repeat hadn't ended.", "products_less_reactants": {"enthalpy_at_298_K_kJ_per_mol": {"ωB97M-V": 104.1, "PBE0-D3(BJ)": 100.3, "r²SCAN-D4": 101.6, "ωB97M(2)": 107.1, "CCSD(T)": 107.5}, "agreement": "The 5 values agree on its sign. They span 7 kJ/mol, or 7% of ωB97M-V's.", "its_parts_kJ_per_mol": {"ωB97M-V electronic energy": 113.3, "spin–orbit shift": -0.5, "PBE0-D3(BJ) zero-point energy": -10.8, "heating to 298 K": 2.2}, "PBE0-D3(BJ)_entropy_at_298_K_J_per_mol_K": 134, "ωB97M-V_Gibbs_energy_at_1_bar_kJ_per_mol": {"298 K": 64, "500 K": 37, "700 K": 10}, "D3(BJ)_dispersion's_part_of_PBE0's_value_kJ_per_mol": 8.0}, "the_broken_bond_in_PBE0-D3(BJ)": {"ligand": "NH3", "distances_Å": {"W–N": 2.405}, "bond_order": 0.25, "relaxed_force_constant_N_per_m": 87, "ligand's_intrinsic_charge_e": 0.16, "ligand's_Bader_charge_e": 0.11, "electronic_energy_to_part_the_unrelaxed_fragments_kJ_per_mol": 124, "their_relaxation_afterwards_kJ_per_mol": {"the rest": -15, "the ligand": 0}}, "ceilings_on_the_rate": {"method": "A rough ceiling, as no path was searched: the equilibrium constant, times the rate at which the two products would rejoin if every collision of hard spheres 5 Å across did so, and at most kT/h. A barrier to rejoining, a change of spin or the need to line up makes the real rate lower, perhaps by powers of ten. It's the forward rate alone, in the high-pressure limit, so a small molecule at a reactor's pressure can be far slower, and a surface far faster. The rates aren't checked against measurements, and an error of 10 kJ/mol changes one 8-fold at 300 °C. The methods share their entropies, whose error can be tenfold too, and isn't in the spread.", "200 °C": {"log10_of_the_rate_per_s": {"ωB97M-V": 5.5, "PBE0-D3(BJ)": 5.9, "r²SCAN-D4": 5.8, "ωB97M(2)": 5.2, "CCSD(T)": 5.1}, "spread_across_methods_in_powers_of_ten": 0.8, "in_ωB97M-V": {"set_by": "the products' parting", "ΔH_kJ_per_mol": 102, "log10_of_the_prefactor_of_exp(−ΔH/RT)_per_s": 16.8}}, "300 °C": {"log10_of_the_rate_per_s": {"ωB97M-V": 7.5, "PBE0-D3(BJ)": 7.8, "r²SCAN-D4": 7.7, "ωB97M(2)": 7.2, "CCSD(T)": 7.2}, "spread_across_methods_in_powers_of_ten": 0.7, "in_ωB97M-V": {"set_by": "the products' parting", "ΔH_kJ_per_mol": 101, "log10_of_the_prefactor_of_exp(−ΔH/RT)_per_s": 16.7}}, "400 °C": {"log10_of_the_rate_per_s": {"ωB97M-V": 8.8, "PBE0-D3(BJ)": 9.1, "r²SCAN-D4": 9.0, "ωB97M(2)": 8.6, "CCSD(T)": 8.6}, "spread_across_methods_in_powers_of_ten": 0.6, "in_ωB97M-V": {"set_by": "the products' parting", "ΔH_kJ_per_mol": 100, "log10_of_the_prefactor_of_exp(−ΔH/RT)_per_s": 16.6}}}, "species": [{"species": "WOF4(NH3)", "name": "amminetetrafluorooxotungsten", "formula": "H3F4NOW", "spin": "singlet", "starts_relaxed": {"by the learned potential": 32, "by DFT, until clearly higher": 1}, "in_PBE0-D3(BJ)": {"bonds_to_the_centre": [{"ligand": "O", "count": 1, "distances_Å": {"W–O": 1.677}, "bond_order": 1.93, "relaxed_force_constant_N_per_m": 992, "ligand's_intrinsic_charge_e": -0.49}, {"ligand": "F", "count": 4, "distances_Å": {"W–F": 1.86}, "bond_order": 0.73, "relaxed_force_constant_N_per_m": 441, "ligand's_intrinsic_charge_e": -0.48}, {"ligand": "NH3", "count": 1, "distances_Å": {"W–N": 2.405}, "bond_order": 0.25, "relaxed_force_constant_N_per_m": 87, "ligand's_intrinsic_charge_e": 0.16}], "angles_degrees": {"F–W–F": [88, 158], "F–W–N": [79], "F–W–O": [101], "N–W–O": [180]}, "centre's_charge_e": {"intrinsic": 2.25, "Bader": 3.3}, "dipole_moment_D": 5.0, "highest_filled_level_eV": -10.16, "orbital_gap_eV": 7.06, "zero_point_energy_kJ_per_mol": 135.4, "entropy_at_298_K_J_per_mol_K": 399, "strongest_harmonic_infrared_bands_[cm⁻¹,km/mol]": [[675, 529], [1080, 180], [1214, 202], [1655, 53], [3627, 76]], "atoms_Å": "W 0.000 0.000 0.000; O 1.568 0.358 -0.474; F -0.804 -0.310 -1.648; F 0.146 0.160 1.848; F -0.766 1.695 -0.020; F 0.112 -1.844 0.218; N -2.251 -0.519 0.668; H -2.556 -1.394 0.257; H -2.320 -0.606 1.675; H -2.892 0.207 0.372"}}, {"species": "WOF4", "name": "tetrafluorooxotungsten", "formula": "F4OW", "spin": "singlet", "starts_relaxed": {"by the learned potential": 16, "by DFT, until clearly higher": 3}, "in_PBE0-D3(BJ)": {"bonds_to_the_centre": [{"ligand": "O", "count": 1, "distances_Å": {"W–O": 1.666}, "bond_order": 1.96, "relaxed_force_constant_N_per_m": 1038, "ligand's_intrinsic_charge_e": -0.49}, {"ligand": "F", "count": 4, "distances_Å": {"W–F": 1.843}, "bond_order": 0.77, "relaxed_force_constant_N_per_m": 486, "ligand's_intrinsic_charge_e": -0.45}], "angles_degrees": {"F–W–F": [86, 149], "F–W–O": [105]}, "centre's_charge_e": {"intrinsic": 2.3, "Bader": 3.28}, "dipole_moment_D": 0.4, "highest_filled_level_eV": -11.69, "orbital_gap_eV": 7.7, "zero_point_energy_kJ_per_mol": 34.0, "entropy_at_298_K_J_per_mol_K": 340, "strongest_harmonic_infrared_bands_[cm⁻¹,km/mol]": [[239, 43], [302, 13], [705, 451], [744, 46], [1106, 109]], "atoms_Å": "W 0.000 0.000 0.000; O -1.034 -1.286 0.222; F -0.773 1.410 0.900; F 1.381 -0.655 -1.030; F -0.579 0.834 -1.538; F 1.187 -0.078 1.408"}}, {"species": "NH3", "name": "ammonia", "formula": "H3N", "smiles": "N", "spin": "singlet"}], "run_times": ["search over shapes, conformers and spins, with the learned potential OrbMol-v2, 3 runs (4 to 10 atoms): 11 to 39 s each on 4 vCPUs (AMD EPYC).", "PBE0-D3(BJ) relaxations and vibrations, in the DFT code (10 atoms): 301 s on 8 vCPUs (AMD EPYC).", "single points in four functionals, with PBE0's charges and bond orders, in the DFT code (10 atoms): 94 s on 8 vCPUs (AMD EPYC).", "PBE0-D3(BJ) relaxations and vibrations, in the DFT code, 2 runs (4 to 6 atoms): 7 to 369 s each on 4 vCPUs (AMD EPYC).", "single points in four functionals, with PBE0's charges and bond orders, in the DFT code, 2 runs (4 to 6 atoms): 15 to 45 s each on 4 vCPUs (AMD EPYC).", "PBE0 single points without and with spin–orbit coupling, in the DFT code, 3 runs (4 to 10 atoms): 3 to 17 s each on 4 vCPUs (AMD EPYC).", "CCSD(T) in a triple-zeta basis, and MP2 in a quadruple-zeta one, in the DFT code, 2 runs (6 to 10 atoms): 30 to 140 s each on 16 vCPUs (AMD EPYC).", "CCSD(T) in a triple-zeta basis, and MP2 in a quadruple-zeta one, in the DFT code (4 atoms): 3 s on 4 vCPUs (AMD EPYC).", "PBE0-D3(BJ) single points of the two unrelaxed fragments, in the DFT code (6 atoms): 18 s on 4 vCPUs (AMD EPYC)."]}